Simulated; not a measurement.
{"formula": "La2YScO", "space_group": "P4/mmm", "property": "orbital make-up of the electronic states", "method": {"name": "r²SCAN+rVV10, with Löwdin's projections of the states", "program": "our DFT code", "known_error": "In our tests on 61 crystals, our DFT code and VASP agreed within 0.05 eV on a centre and 1 point on a share nine times in ten, but another choice of orbitals often changes a share by 10 to 60% of itself, and typically moves a centre by 0.1 eV, or by 0.3 for an early metal's d and 0.7 for a metal's p."}, "notes": ["Our DFT code projects the states on free atoms' orbitals, made orthogonal by Löwdin's method, and our own script averages over energy, so counts and shares are approximate.", "A shell's centre is the mean energy of the middle 80% of its filled states, over all its element's atoms, and its marks are the means around their 10% and 90% points. Its count includes its share of the bonds, so a formally empty shell has one too.", "What a shell has below the lowest energy that is counted, as in the 2s bands of N, O and F, is left out, so its count can be short.", "Energies are from the Fermi level, and states are counted down to −12 eV. A shell may have gaps between its marks, so its centre is a mean and needn't be a level. Weight in a distant band can pull a mark far out, and the centre too.", "Densities of states are of both spins, and are converged to about 5%, except beside narrow peaks and in dips. Those at the Fermi level are averaged over about 0.1 eV, so beside a steep edge they take in its tail.", "The rest of the states lies in shells that aren't named, such as most elements' outer s, or in no orbital, as between the atoms. Most metals' empty p shells aren't projected on, so their neighbours' counts and shares take in part of that weight.", "The d shells of La, Y and Sc are wide enough to take in part of the neighbours' states, so their weight in the filled states and at the Fermi level can be too high.", "The f shell of La is empty in the free atom, so its count is mixed in from other states, and its weight in the filled states and at the Fermi level depends much on the projection."], "values": {"filled_shells": {"La 5d": {"electrons_per_atom": 2.4, "centre_eV": -1.07, "lower_mark_eV": -3.9, "upper_mark_eV": -0.2}, "La 4f": {"electrons_per_atom": 0.1, "centre_eV": -1.42, "lower_mark_eV": -5.0, "upper_mark_eV": -0.1}, "Y 4d": {"electrons_per_atom": 1.8, "centre_eV": -1.54, "lower_mark_eV": -5.4, "upper_mark_eV": -0.3}, "Sc 3d": {"electrons_per_atom": 1.5, "centre_eV": -0.62, "lower_mark_eV": -1.4, "upper_mark_eV": -0.1}, "O 2p": {"electrons_per_atom": 4.8, "centre_eV": -5.11, "lower_mark_eV": -5.9, "upper_mark_eV": -4.4}}, "states_at_the_fermi_level_per_eV_per_atom": 0.81, "mean_states_per_eV_per_atom_in_ranges_from_the_fermi_level": {"−1.5 to 0 eV": 1.0, "−0.3 to 0 eV": 1.02, "0 to 0.3 eV": 0.73, "0 to 1.5 eV": 1.11}, "shares_at_the_fermi_level_percent": {"La 5d": 40, "Sc 3d": 31, "Y 4d": 13, "La 4f": 5, "O 2p": 1, "the rest": 11}, "states_at_the_fermi_level_per_eV_per_atom_of_its_element": {"La 5d": 0.8, "La 4f": 0.11, "Y 4d": 0.51, "Sc 3d": 1.26, "O 2p": 0.028}}, "structure": {"cell": {"a": 5.27, "c": 4.575}, "sites": [["La", "2e", 0, 0.5, 0.5], ["Y", "1a", 0, 0, 0], ["Sc", "1c", 0.5, 0.5, 0], ["O", "1b", 0, 0, 0.5]], "relaxed_in": "r²SCAN+rVV10", "starting_structure": "a calculated one from the Alexandria database"}, "ground_state": {"method": "r²SCAN+rVV10", "program": "our DFT code", "energy_above_hull_meV_per_atom": 41, "magnetic_order": "none"}, "notes_on_the_results": {"notes": ["Within 1.5 eV of the Fermi level the density of states, per eV and atom and averaged over about 0.1 eV, is highest (1.45) at +1.10 eV. Within 1.5 eV of the Fermi level it is lowest (0.47) at the lower end of that range."]}, "run_times": {"this_property": ["Our DFT code, r²SCAN+rVV10 single point with density of states (5 atoms, 392 k-points, 2,366-point k-mesh for the density of states): 39 s on 4 vCPUs (Intel Xeon)."]}}